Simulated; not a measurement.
{"formula": "ZrTi2NiPd3As4", "space_group": "Pm", "property": "electric field gradients and quadrupole couplings", "method": {"name": "r²SCAN", "program": "our DFT code", "known_error": "In our tests on 74 crystals, 83 quadrupole couplings of various elements lay typically 10% from the measured ones, and within 25% four times in five, though small ones can be far off."}, "notes": ["The gradients are for atoms at rest. Vzz is the tensor's principal value of largest size. A coupling is the size of eQVzz/h, for the isotope's tabulated quadrupole moment Q (Stone, IAEA, INDC(NDS)-0833, 2021). A site's number counts its element's sites in the structure's order.", "The gradient at Ni is less sure than the known error says. In our repeats of gradients over 0.3 × 10²¹ V/m² that passed our other checks, our DFT code's and VASP's sizes differed by over a quarter at 17 of 48 sites of Ni and 12 of 44 of Ir, against 4% of all others."], "caution": "Some of these results are doubtful; see the notes after them.", "structure": {"cell": {"a": 6.421, "b": 3.784, "c": 7.561, "beta": 92.36}, "sites": [["Zr", "1a", 0, 0, 0], ["Ti", "1a", 0.4991, 0, 0.1267], ["Ti", "1b", 0.9219, 0.5, 0.6276], ["Ni", "1b", 0.3101, 0.5, 0.8745], ["Pd", "1a", 0.1025, 0, 0.3823], ["Pd", "1a", 0.5985, 0, 0.7408], ["Pd", "1b", 0.8221, 0.5, 0.2552], ["As", "1a", 0.206, 0, 0.6983], ["As", "1a", 0.6837, 0, 0.4316], ["As", "1b", 0.2407, 0.5, 0.1872], ["As", "1b", 0.6936, 0.5, 0.9371]], "relaxed_in": "r²SCAN", "starting_structure": "a calculated one from the Open Quantum Materials Database"}, "values": {"sites": {"Zr": {"Vzz_1e21_V_per_m2": -2.77, "asymmetry": 0.04, "isotope": "91Zr", "quadrupole_coupling_size_MHz": 11.8, "highest_NQR_line_MHz": 3.53}, "Ti1": {"Vzz_1e21_V_per_m2": -0.97, "asymmetry": 0.43, "isotope": "49Ti", "quadrupole_coupling_size_MHz": 5.78, "highest_NQR_line_MHz": 1.21}, "Ti2": {"Vzz_1e21_V_per_m2": -2.79, "asymmetry": 0.97, "isotope": "49Ti", "quadrupole_coupling_size_MHz": 16.6, "highest_NQR_line_MHz": 3.2}, "Ni": {"Vzz_1e21_V_per_m2": 0.89, "asymmetry": 0.17, "isotope": "61Ni", "quadrupole_coupling_size_MHz": 3.48, "highest_NQR_line_MHz": 1.75}, "Pd1": {"Vzz_1e21_V_per_m2": null}, "Pd2": {"Vzz_1e21_V_per_m2": null}, "Pd3": {"Vzz_1e21_V_per_m2": null}, "As1": {"Vzz_1e21_V_per_m2": -3.57, "asymmetry": 0.91, "Vzz_axis": "at 61° to its shortest bond (to Ni)", "isotope": "75As", "quadrupole_coupling_size_MHz": 26.9, "highest_NQR_line_MHz": 15.2}, "As2": {"Vzz_1e21_V_per_m2": -12.7, "asymmetry": 0.88, "Vzz_axis": "towards a neighbouring Ti", "isotope": "75As", "quadrupole_coupling_size_MHz": 95.6, "highest_NQR_line_MHz": 53.7}, "As3": {"Vzz_1e21_V_per_m2": 10.9, "asymmetry": 0.08, "Vzz_axis": "at 13° to its shortest bond (to Ni)", "isotope": "75As", "quadrupole_coupling_size_MHz": 82.1, "highest_NQR_line_MHz": 41.1}, "As4": {"Vzz_1e21_V_per_m2": 5.85, "asymmetry": 0.11, "Vzz_axis": "towards a neighbouring Pd", "isotope": "75As", "quadrupole_coupling_size_MHz": 44.0, "highest_NQR_line_MHz": 22.0}}}, "ground_state": {"method": "r²SCAN", "program": "our DFT code", "energy_above_hull_meV_per_atom": 31, "magnetic_order": "none"}, "notes_on_the_results": {"notes": ["In 10²¹ V/m², Vzz comes out as −4.39 (asymmetry 0.19) at Pd1, −3.85 (asymmetry 0.39) at Pd2 and +2.89 (asymmetry 0.30) at Pd3. That isn't given as a value, since it's what is left of large parts that cancel, on which our codes have disagreed.", "By Löwdin's projections, As2's p orbital along the axis of Vzz holds 1.34 electrons, and the two across it 1.21 each on average; As3's p orbital along the axis of Vzz holds 1.23 electrons, and the two across it 1.31 each on average; As4's p orbital along the axis of Vzz holds 1.29 electrons, and the two across it 1.32 each on average. These counts move charge from anions to cations, so they compare only between sites with like neighbours, and to about 0.03 electron. In our tests an imbalance of under 0.2 electron followed the gradient poorly.", "At Zr, Ti1, Ti2 and Ni, a coarser mesh of k-points may change the gradient by up to a quarter, or by 0.04 × 10²¹ V/m² where it is small.", "Where the asymmetry is near 1, Vzz's sign and axis say little."]}, "run_times": {"this_property": ["Our DFT code, r²SCAN single point with electric field gradients, 2 runs (11 atoms): 29 s (480 k-points) and 48 s (1,008 k-points) on 16 vCPUs (AMD EPYC).", "Our DFT code, r²SCAN single point (11 atoms, 480 k-points): 37 s on 16 vCPUs (AMD EPYC).", "Together these used 30 vCPU-minutes."]}}